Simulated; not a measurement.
{"formula": "K2PbPuS4", "space_group": "P2/m", "property": "refractive index and optical absorption", "method": {"name": "r²SCAN+rVV10 by independent particles, moved to HSE06's gap, without excitons, local fields, phonons or spin–orbit coupling", "program": "dft", "known_error": "We have no test on magnets, and in our tests on 54 other crystals with direct gaps over 1.2 eV, it missed the refractive index measured below the gap by 3% on average."}, "notes": ["In a magnet one shift for all transitions is crude, and those within an ion's own shell, which colour many such crystals, are missing. With Pb and Pu, spin–orbit coupling could lower the edge by anything from almost nothing to about 1.2 eV, and no value from this spectrum is corrected for that. If p, d or f levels of Pb and Pu form a band edge, spin–orbit coupling mixes them, which can brighten a weak or forbidden transition, though not one that parity forbids, and can shrink the spread between polarisations. r²SCAN+rVV10 misplaces the f levels of Pu, so the transitions from or to them are unreliable.", "Spin–orbit coupling, which is left out, splits a partly filled f shell, and may change the gap and this spectrum markedly.", "The onsets share the error of HSE06's gap. We have no test on such magnets, and in our tests on four magnetic dioxides of actinides HSE06 missed the measured gap by 0.3 eV on average.", "The remaining notes are on the crystal's structure and ground state.", "A partly filled 5f shell has several states in r²SCAN, and a calculation can end in one that is up to 0.1 eV per atom above the lowest, with another gap and another ranking of the magnetic orders.", "r²SCAN puts the filled 5f levels of plutonium too high and the empty ones too low, so the real gap may be much wider than r²SCAN's.", "r²SCAN+rVV10 can choose the wrong magnetic order, or give one to a crystal that really has none."], "caution": "Some of these results are doubtful; see the notes after them.", "structure": {"cell": {"a": 7.267, "b": 4.152, "c": 7.562, "beta": 108.1}, "sites": [["K", "1a", 0, 0, 0], ["K", "1e", 0.5, 0.5, 0], ["Pb", "1f", 0, 0.5, 0.5], ["Pu", "1g", 0.5, 0, 0.5], ["S", "2m", 0.2648, 0, 0.7099], ["S", "2n", 0.2849, 0.5, 0.2964]], "relaxed_in": "r²SCAN+rVV10", "starting_structure": "a calculated one from the Alexandria database"}, "values": {"refractive_index_at_long_wavelengths": 2.51, "electronic_permittivity": 6.29, "refractive_index_at_589_nm": 2.49, "refractive_index_at_589_nm_by_polarisation": {"along b": 2.34, "at 39° from c": 2.39, "at 21° from a": 2.74}, "birefringence_at_long_wavelengths": 0.398, "birefringence_at_589_nm": 0.395, "abbe_number": null, "onset_of_direct_absorption_at_1_per_μm_eV": 1.37, "onset_above_band_gap_eV": 0.38, "onset_of_direct_absorption_at_10_per_μm_eV": 1.84, "direct_absorption_at_589_nm_per_μm": 5.5, "efficiency_of_an_ideal_solar_cell_0.5_μm_thick_by_direct_absorption_percent": 21.6}, "ground_state": {"method": "r²SCAN+rVV10", "program": "dft", "energy_above_hull_meV_per_atom": 0, "magnetic_order": "antiferromagnetic"}, "notes_on_the_results": {"notes": ["Every transition is moved up by 0.59 eV, which makes the least direct gap 1.22 eV, as in HSE06. The band gap in HSE06 is 0.98 eV, and without phonons nothing is absorbed between the two.", "The transition across r²SCAN+rVV10's least direct gap is forbidden or nearly so: its Kane energy 2|p|²/m is under 0.01 eV. No transition at that point up to 3.0 eV higher has a mean Kane energy of 1 eV.", "Some polarisation reaches 1 per μm at 1.36 eV, and at 2.13 eV all of them do, a spread of 0.77 eV. The first polarisation lies at 3° from a and the last nearly perpendicular to the ab plane, 85° apart.", "Up to 8 eV, the mean ε₂, smoothed by 0.1 eV, has peaks of 2.1 at 1.8 eV and 8.4 at 5.8 eV.", "Light of 589 nm lies above the direct gap, so the index there is the real part of a complex one, which we haven't tested and which can change fast with the wavelength. The mean index rises by 0.0461 from 656 to 486 nm, for an Abbe number of 32.5, which doesn't count, since the crystal absorbs at or near those wavelengths.", "Sunlight (AM1.5G) offers 49.2 mA/cm² above the band gap of 0.98 eV, of which a film 500 nm thick on a mirror, with no reflection at its front, absorbs 34.2 by direct transitions. With only the radiative loss of a perfect absorber with that gap, a film's efficiency would be 21.6%.", "The remaining notes are on the crystal's structure and ground state.", "The ground state's moments on plutonium are the spins alone, without the orbital moments that spin–orbit coupling brings. The real moments on plutonium, and their order, may be quite different, or they may vanish."]}, "run_times": {"this_property": ["HSE06 single point with band energies, 2 runs (16 atoms, 18 k-points, bands at 6 k-points, spin-polarised): 8.2 min each on 16 vCPUs.", "PBEsol+U single point, 2 runs (16 atoms, 6 k-points, spin-polarised): 15 to 16 s each on 4 vCPUs (Intel Xeon).", "PBEsol+U search for the lowest filling of the orbitals (16 atoms, 6 k-points, spin-polarised, light settings): 5.5 min on 4 vCPUs (Intel Xeon).", "r²SCAN+rVV10 single point with independent-particle optics, 2 runs (16 atoms, 100 k-points, spin-polarised): 54 s (1 k-point for the optics, 49 empty bands) and 12 min (102 empty bands, k·p interpolation between the k-points) on 16 vCPUs.", "Together these used 8.3 vCPU-hours."]}}